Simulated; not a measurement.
{"property": "core-level binding energies and their shifts (XPS)", "surface": "bare AlN(10-10)", "species": "AlMe2Cl (chlorodimethylaluminium), after a reaction on the surface. It is split into CH3AlCl (bonded to the surface's Al and N) and CH3 (bonded to the surface's Al). Within the adsorbate 1 Al–C bond opened.", "structure_from": "r²SCAN+rVV10 in our DFT code relaxed it, after a search with a learned potential. That search was for the whole adsorbate and met this product on the way, so other products may lie lower, and the barrier to it wasn't calculated. In that functional it lies at -3.80 eV from the clean slab and the free adsorbate.", "series": ["Core levels of the products of the adsorption of the methylaluminium chlorides on bare AlN(10-10), changing the number of Cl", "Core levels of the products of the adsorption of compounds of Al on bare AlN(10-10), changing the ligands", "Core levels of the products of the adsorption of AlMe2Cl on the bare nonpolar faces of hexagonal semiconductors, changing the compound", "Core levels of the products of the adsorption of AlMe2Cl on AlN(10-10), changing how the surface is ended"], "slab": "The slab was cut from the bulk crystal, with 4 bilayers and a bare, relaxed back. The lowest 2 are held. Here its cell has 49 Al, 48 N, 2 C, 6 H and Cl in all, on 0.93 nm², which makes 1.08 of the added species per nm².", "definition": "A binding energy is the energy that takes one electron out of that atom's core shell, with the other electrons relaxed and the nuclei held, as in the main line of an X-ray photoelectron spectrum (XPS). It counts from the clean face's vacuum level, with the substrate's own lines held where they are on the clean face, as spectra are aligned in practice. A measured spectrum counts from the sample's Fermi level, and so lies several eV lower, so it's the distances between the lines here, the substrate's included, that compare with one. A shift is this line less the other, so that a positive one is a higher binding energy. Its initial-state part is the change in the depth of the shell's Kohn–Sham level without a hole, and its final-state part is the rest, which is negative where the hole is better screened. Satellites, multiplets and vibrations are left out.", "method": "Plane-wave PAW DFT in VASP 6.6.1, in r²SCAN, HSE06 and PBEsol, all on that one structure, with a cutoff of 450 eV, real-space projectors, Gaussian smearing of 0.05 eV, the Γ point, and the Coulomb kernel cut off across the vacuum. The PAW files are Al_GW, N_GW, C, H and Cl_GW. Each energy is the difference of two self-consistent total energies, with and without the hole (ΔSCF). The hole is spherical and has no spin, and the rest of the core is frozen. The runs have no spin. The electron leaves the slab. Our own classical correction turns the thin slab, with a hole in every cell, into a thick solid with one hole. It treats the hole as a charge in a layered dielectric (after Komsa and Pasquarello, Phys. Rev. Lett. 110, 095505, 2013), whose permittivity is the slab's own answer to a field in r²SCAN. With a hole the bands' fillings are held, with few or no empty bands, so VASP's warnings of too few bands and of their order are expected. The energy is minimised until a step gains under 3 meV, or for at most 16 steps (twice, if those still gain over 30), in PBEsol from the ground state's orbitals, and then in each other functional from the last one's. That aims at the state which grows out of the ground state, though where the hole pulls an empty level down, electrons can drift into it. Charges are Bader's, from critic2, and count the hole's own. They're only a rough guide to a shift, since a hole makes its atom's basin swell, and the border between two atoms of one element moves easily. So a species' gain of Bader electrons overstates what the hole draws from the slab, most of all where its atom is bonded to the surface. A bond here is a distance within about 0.4 Å of the sum of two covalent radii. For H that is 0.3 Å, so a line's fragment may be named without an H that bridges to the surface.", "scale": "The calculation gives only differences, so each functional is made to match one measured line of each element, which no shift depends on: Al 2p3/2 at 72.7 eV from the Fermi level in aluminium (as given by Preobrajenski et al., 2021), with HSE06 made to match r²SCAN on AlCl3 gas instead; Cl 2p3/2 at 207.39 eV in HCl gas (as given by Beach, 1985); C 1s at 290.84 eV in CH4 gas (as given by Wang and Chong, 2025); N 1s at 405.52 eV in NH3 gas (as given by Jana and Herbert, 2023). ", "known_errors": "Our lab check was on OH, water and small molecules on oxides, half of them on TiO₂. r²SCAN missed 14 measured shifts between two lines of one element in one sample by 0.30 eV on average, or 11% of their mean size (HSE06 by 0.31 eV and PBEsol by 0.29 eV), and by 1.1 at most, and had the right sign in 14 of the 14 of 0.2 eV or more. It missed 4 distances between lines of unlike elements by 0.34 eV on average, or 0.16% (HSE06 by 0.26 eV and PBEsol by 0.53 eV), and by 0.5 at most. That met our own marks. It had no case like this one, with such a species on this sort of substrate, so these values' errors may be larger. The scale of Al is set in a metallic crystal, and carries over to other materials less well. On such scales r²SCAN's binding energies of gases were off from measurements by -0.1 to +0.1 eV for Sn, -1.2 to -0.3 eV for Ti, -1.1 to -0.3 eV for Cr, +0.3 to +0.4 eV for Fe and +0.2 to +0.9 eV for Co (at most 0.3%), and no other element was tested. A distance between such a line and another element's has that error too, and shifts between like compounds should be surer. On the molecules by which we chose the PAW files, r²SCAN's shifts differed on average from those of all-electron PySCF, whose whole core relaxes, by 0.15 eV for Al (6%; 6 molecules; 0.09 eV in the final-state part alone), 0.09 eV for Cl (3%; 7 molecules; 0.03 eV in the final-state part alone), 0.05 eV for C (1%; 10 molecules; 0.03 eV in the final-state part alone) and 0.04 eV for N (1%; 8 molecules; 0.02 eV in the final-state part alone). In tests on a few insulators and semiconductors, a line moved by 0.03 eV on average and 0.16 at most with the holes twice as far apart, at the same coverage (21 holes, in PBEsol); by 0.03 eV on average and 0.10 at most with a thicker slab (9 holes, in PBEsol); by 0.01 eV on average and 0.08 at most with a finer k-mesh (15 holes, in PBEsol); by 0.03 eV on average and 0.13 at most with a cutoff of 600 eV and exact projectors (9 holes, in r²SCAN). Between our thin slabs of one compound, the distance of the substrate's own lines from each other varies by up to about 0.4 eV (0.7 in SrTiO₃). No shift of a surface species from a free molecule was checked against measurements, and such a one also has the error of the face's vacuum level. The lines are for this coverage, and include the field of the species in the other cells. In three PBEsol tests outside metals, a quarter of the coverage moved a line by 0.14 to 0.37 eV, or 14 to 27% of the species' change to the vacuum level. A line also depends on its structure: bonds 0.02 Å shorter moved one molecule's Hf 4f by 0.22 eV.", "substrate": {"about": "Its own lines are of a hole on one atom near the clean slab's middle, which is only 4 Å under its outermost atoms, moved by their initial-state shifts to the mean of that element's atoms there.", "binding_energy_eV": {"Al 2p3/2": {"r²SCAN": 77.53, "HSE06": 77.4, "PBEsol": 77.48}, "N 1s": {"r²SCAN": 401.11, "HSE06": 401.12, "PBEsol": 401.35}}, "electronic_permittivity_in_the_slab's_middle_in_r²SCAN": 4.4, "change_of_the_vacuum_level_from_the_clean_face's_in_r²SCAN_eV": 0.33}, "lines": [{"line": "Al 2p3/2", "atom": "Al1", "which_is": "Al in CH3AlCl, bonded to C and Cl, and to 2 N and Al of the surface", "atoms_like_it_with_itself": 1, "bond_lengths_ang": {"C": [1.94], "Cl": [2.34], "surface N": [1.93, 1.96], "surface Al": [2.5]}, "height_over_the_clean_face's_outermost_heavy_atom_ang": 1.4, "binding_energy_eV": {"r²SCAN": 78.87, "HSE06": 78.8, "PBEsol": 78.75}, "shifts": [{"from": "the substrate's own line", "eV": {"r²SCAN": 1.34, "HSE06": 1.39, "PBEsol": 1.27}, "initial-state_part_in_r²SCAN_eV": 1.14, "final-state_part_in_r²SCAN_eV": 0.2}, {"from": "free AlMe2Cl's Al bonded to 2 C and Cl", "eV": {"r²SCAN": -1.59, "HSE06": -1.64, "PBEsol": -1.61}, "initial-state_part_in_r²SCAN_eV": 0.07, "final-state_part_in_r²SCAN_eV": -1.66}], "in_r²SCAN": {"bader_charge_without_and_with_the_hole_e": [2.33, 2.4], "species'_gain_of_bader_electrons_with_the_hole": 0.46, "correction_for_the_hole's_images_already_included_eV": 3.59}}, {"line": "Cl 2p3/2", "atom": "Cl2", "which_is": "Cl in CH3AlCl, bonded to Al, and to Al of the surface", "atoms_like_it_with_itself": 1, "bond_lengths_ang": {"Al": [2.34], "surface Al": [2.37]}, "height_over_the_clean_face's_outermost_heavy_atom_ang": 2.0, "binding_energy_eV": {"r²SCAN": 204.74, "HSE06": 204.67, "PBEsol": 204.72}, "shifts": [{"from": "free AlMe2Cl's Cl bonded to Al", "eV": {"r²SCAN": -0.62, "HSE06": -0.65, "PBEsol": -0.64}, "initial-state_part_in_r²SCAN_eV": 1.0, "final-state_part_in_r²SCAN_eV": -1.62}], "in_r²SCAN": {"bader_charge_without_and_with_the_hole_e": [-0.86, -0.08], "species'_gain_of_bader_electrons_with_the_hole": 0.18, "correction_for_the_hole's_images_already_included_eV": 3.63}}, {"line": "C 1s", "atom": "C3", "which_is": "C in CH3, bonded to 3 H, and to Al of the surface", "atoms_like_it_with_itself": 1, "bond_lengths_ang": {"H": [1.09, 1.09, 1.1], "surface Al": [1.97]}, "height_over_the_clean_face's_outermost_heavy_atom_ang": 2.0, "binding_energy_eV": {"r²SCAN": 287.48, "HSE06": 287.48, "PBEsol": 287.63}, "shifts": [{"from": "free AlMe2Cl's C bonded to 3 H and Al", "eV": {"r²SCAN": -2.43, "HSE06": -2.47, "PBEsol": -2.37}, "initial-state_part_in_r²SCAN_eV": -1.04, "final-state_part_in_r²SCAN_eV": -1.39}], "in_r²SCAN": {"bader_charge_without_and_with_the_hole_e": [-0.66, -1.36], "species'_gain_of_bader_electrons_with_the_hole": 0.18, "correction_for_the_hole's_images_already_included_eV": 3.69}}, {"line": "C 1s", "atom": "C4", "which_is": "C in CH3AlCl, bonded to 3 H and Al", "atoms_like_it_with_itself": 1, "bond_lengths_ang": {"H": [1.09, 1.09, 1.09], "Al": [1.94]}, "height_over_the_clean_face's_outermost_heavy_atom_ang": 3.1, "binding_energy_eV": {"r²SCAN": 288.36, "HSE06": 288.38, "PBEsol": 288.48}, "shifts": [{"from": "free AlMe2Cl's C bonded to 3 H and Al", "eV": {"r²SCAN": -1.54, "HSE06": -1.57, "PBEsol": -1.51}, "initial-state_part_in_r²SCAN_eV": -0.31, "final-state_part_in_r²SCAN_eV": -1.23}], "in_r²SCAN": {"bader_charge_without_and_with_the_hole_e": [-0.75, -1.39], "species'_gain_of_bader_electrons_with_the_hole": 0.17, "correction_for_the_hole's_images_already_included_eV": 3.93}}, {"line": "Al 2p3/2", "atom": "Al5", "which_is": "surface Al bonded to 4 N, and to Al of the species", "atoms_like_it_with_itself": 1, "bond_lengths_ang": {"N": [1.82, 1.87, 1.88, 1.92], "species Al": [2.5]}, "height_over_the_clean_face's_outermost_heavy_atom_ang": -1.0, "binding_energy_eV": {"r²SCAN": 77.7, "HSE06": 77.58, "PBEsol": 77.63}, "shifts": [{"from": "the substrate's own line", "eV": {"r²SCAN": 0.17, "HSE06": 0.18, "PBEsol": 0.14}, "initial-state_part_in_r²SCAN_eV": 0.13, "final-state_part_in_r²SCAN_eV": 0.04}], "in_r²SCAN": {"bader_charge_without_and_with_the_hole_e": [2.39, 2.67], "correction_for_the_hole's_images_already_included_eV": 3.32}}, {"line": "N 1s", "atom": "N6", "which_is": "surface N bonded to 3 Al, and to Al of the species", "atoms_like_it_with_itself": 2, "bond_lengths_ang": {"Al": [1.88, 1.95, 1.97], "species Al": [1.96]}, "height_over_the_clean_face's_outermost_heavy_atom_ang": 0.2, "binding_energy_eV": {"r²SCAN": 401.28, "HSE06": 401.32, "PBEsol": 401.51}, "shifts": [{"from": "the substrate's own line", "eV": {"r²SCAN": 0.18, "HSE06": 0.2, "PBEsol": 0.15}, "initial-state_part_in_r²SCAN_eV": 0.22, "final-state_part_in_r²SCAN_eV": -0.04}], "in_r²SCAN": {"bader_charge_without_and_with_the_hole_e": [-2.4, -1.77], "range_of_the_like_atoms'_initial-state_shifts_from_this_one_eV": [0.0, 0.15], "correction_for_the_hole's_images_already_included_eV": 3.41}}, {"line": "Al 2p3/2", "atom": "Al7", "which_is": "surface Al bonded to 3 N, and to C of the species", "atoms_like_it_with_itself": 1, "bond_lengths_ang": {"N": [1.91, 1.93, 1.97], "species C": [1.97]}, "height_over_the_clean_face's_outermost_heavy_atom_ang": 0.2, "binding_energy_eV": {"r²SCAN": 77.59, "HSE06": 77.48, "PBEsol": 77.54}, "shifts": [{"from": "the substrate's own line", "eV": {"r²SCAN": 0.06, "HSE06": 0.08, "PBEsol": 0.06}, "initial-state_part_in_r²SCAN_eV": -0.08, "final-state_part_in_r²SCAN_eV": 0.14}], "in_r²SCAN": {"bader_charge_without_and_with_the_hole_e": [2.36, 2.53], "correction_for_the_hole's_images_already_included_eV": 3.43}}, {"line": "Al 2p3/2", "atom": "Al8", "which_is": "surface Al bonded to 3 N, and to Cl of the species", "atoms_like_it_with_itself": 1, "bond_lengths_ang": {"N": [1.78, 1.89, 1.89], "species Cl": [2.37]}, "height_over_the_clean_face's_outermost_heavy_atom_ang": 0.0, "binding_energy_eV": {"r²SCAN": 78.19, "HSE06": 78.09, "PBEsol": 78.1}, "shifts": [{"from": "the substrate's own line", "eV": {"r²SCAN": 0.65, "HSE06": 0.69, "PBEsol": 0.61}, "initial-state_part_in_r²SCAN_eV": 0.53, "final-state_part_in_r²SCAN_eV": 0.12}], "in_r²SCAN": {"bader_charge_without_and_with_the_hole_e": [2.38, 2.6], "correction_for_the_hole's_images_already_included_eV": 3.36}}], "agreement_of_the_functionals": {"shifts_whose_sign_they_agree_on": 8, "shifts_whose_sign_they_disagree_on": 0, "other_shifts_within_0.1_eV_of_zero_in_one_or_more": 1, "their_mean_span": "0.06 eV, or 6% of the shifts' mean size"}, "clean_face's_top_atoms'_binding_energies_in_r²SCAN_eV": ["N bonded to 3 Al, 0.0 Å deep: 400.17", "Al bonded to 3 N, 0.2 Å deep: 78.31", "Al bonded to 4 N, 0.8 Å deep: 77.14", "N bonded to 4 Al, 0.8 Å deep: 401.69"], "structure": {"about": "In Å, with z along the outward normal. The atoms with lines are numbered, and the rest of the species and the slab's nearest atoms follow.", "cell_ang": [[10.556, 0.0, 0.0], [-4.685, 8.773, 0.0], [0.0, 0.0, 23.0]], "atoms": ["Al1 0.00 0.00 0.00", "Cl2 -1.50 1.69 0.59", "C3 3.08 -1.51 0.57", "C4 0.12 -1.00 1.66", "Al5 -0.07 0.41 -2.46", "N6 1.39 0.55 -1.28", "Al7 2.51 -1.07 -1.27", "Al8 -2.62 2.01 -1.47", "H 0.50 -2.01 1.54", "H -0.90 -1.06 2.06", "H 0.75 -0.52 2.42", "H 2.65 -2.43 0.97", "H 2.89 -0.71 1.29", "H 4.16 -1.69 0.56", "N -3.52 3.55 -1.47", "N 0.22 -0.15 -4.17", "N -0.97 2.05 -2.39", "N -3.66 0.62 -2.21", "N 4.10 -0.84 -2.29", "N -1.04 -0.84 -1.39", "N 1.42 -2.29 -2.29", "Al 2.62 1.79 -2.13", "Al -2.42 4.78 -2.24", "Al -5.16 3.28 -2.20", "N -0.76 4.97 -1.51", "Al 1.30 1.14 -4.99", "Al -1.46 -0.33 -4.99", "Al 0.32 6.25 -2.20", "Al -0.27 -2.48 -1.68", "Al 0.03 3.42 -1.67", "Al 1.14 -1.81 -4.12", "Al -1.29 2.63 -4.16", "Al -3.98 1.15 -4.08", "Al 5.15 0.50 -1.61", "Al -2.80 -1.06 -2.16", "N 1.77 3.48 -2.26", "Al 3.82 -0.33 -4.09", "N 2.89 1.33 -4.03"]}, "run_times": ["the ground state of a slab in VASP, in PBEsol and then r²SCAN and then HSE06, with its answer to a field (106 atoms): 532 s on 16 vCPUs (AMD EPYC).", "a core hole of a slab in VASP, in PBEsol and then r²SCAN and then HSE06, 8 runs (106 atoms): 304 to 541 s each on 16 vCPUs (AMD EPYC, Intel Xeon)."]}